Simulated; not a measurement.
{"formula": "Na2SrGeS4", "space_group": "R3c", "property": "an insulator's quasiparticle gap, with spin–orbit coupling", "method": {"name": "G₀W₀ with spin–orbit coupling, starting from the crystal as relaxed in r²SCAN", "program": "dft", "run_in": "G₀W₀ with spin–orbit coupling", "as_run": ["G₀W₀ from r²SCAN, by the DFT code, on the structure that r²SCAN relaxed in the DFT code, with the screening's full dependence on frequency and without phonons. Each band edge is then moved as spin–orbit coupling moves it in r²SCAN."], "by_quantity": ["band gap, least direct gap: G₀W₀ from r²SCAN, plus r²SCAN's shift by spin–orbit coupling"], "in_general": "One step of many-body perturbation theory corrects the band edges, usually r²SCAN's. With elements beyond Ni, each then moves as spin–orbit coupling moves it in r²SCAN. Excitons and phonons are left out. On 23 heavy-atom crystals it missed measured gaps by 0.2 eV on average and 0.9 at worst, mostly too wide. Beyond those, CsF's was 0.8 too narrow. Copper's filled d levels make gaps about 1 eV too narrow, probably partly because our basis is incomplete. The DFT code calculates the quasiparticle levels, and r²SCAN's with and without the coupling. Our own scripts extrapolate the first in plane waves and k-points, interpolate them onto the crystal's denser bands, and add the coupling's effect.", "caveats": ["No parameter was fitted to measurement, but r²SCAN is G₀W₀'s usual start here because it came nearest to measured gaps in tests, which may have included this crystal."]}, "notes": ["G₀W₀ from r²SCAN, by the DFT code, on the structure that r²SCAN relaxed in the DFT code, with the screening's full dependence on frequency and without phonons. Each band edge is then moved as spin–orbit coupling moves it in r²SCAN."], "values": {"band_gap_by_G₀W₀_plus_r²SCAN's_shift_by_spin–orbit_coupling_in_eV": 4.68, "least_direct_gap_by_G₀W₀_plus_r²SCAN's_shift_by_spin–orbit_coupling_in_eV": 4.68, "excess_of_the_least_direct_gap_over_the_band_gap_by_G₀W₀_plus_r²SCAN's_shift_by_spin–orbit_coupling_in_eV": 0}, "structure": {"cell": {"a": 23.673, "c": 6.948}, "sites": [["Na", "18b", 0.0064, 0.4648, 0], ["Na", "18b", 0.0673, 0.358, 0.8134], ["Sr", "18b", 0.145, 0.0103, 0.2739], ["Ge", "18b", -0.0003, 0.191, 0.7778], ["S", "18b", 0.002, 0.2532, 0.5322], ["S", "18b", 0.0082, 0.1064, 0.6821], ["S", "18b", 0.0741, 0.2534, 0.9915], ["S", "18b", 0.1852, 0.4258, 0.6112]], "relaxed_in": "r²SCAN", "starting_structure": "a measured one from the Crystallography Open Database"}, "notes_on_the_results": {"notes": ["Band gap in G₀W₀, with spin–orbit coupling: 4.68 eV, direct, at Γ. Other k-points, in another valley or along a flat band, lie so near an edge in energy that whether the gap is direct is too close to tell. Taken at face value, the valence band is 0.03 eV lower at the zone-boundary point k = (0.5, 0.5, 0) than at Γ. Here k is in the reciprocal axes of the conventional cell. Without the coupling the band gap is 4.68 eV. The steps and the error that follow are of that gap.", "In r²SCAN, G₀W₀'s two edge states lie 3.18 eV apart. With bare exact exchange in place of r²SCAN's exchange and correlation they would lie 10.2 eV apart, so screening takes back 5.5 eV. The quasiparticles' weights Z are 0.78 at the top and 0.81 at the bottom.", "Convergence: 5 k-points, with the screening and the empty bands cut off at 100 eV, give an unconverged 4.64 eV. Extrapolating the mesh, from 2 and 5 points, changes that by 0.00 eV. Extrapolating the basis, by runs with harder PAW files and cutoffs of up to 260 eV on a coarser mesh, and by a remainder that is fitted to higher cutoffs in small cells, changes it by +0.04 eV. The numerical error is about ±0.05 eV, mostly from the basis."], "on_the_method": {"caveats": ["The numerical error is about ±0.05 eV, mostly from the basis."], "uncertainty_of_the_calculation": {"band gap": "0.05 eV"}}}, "run_times": {"this_calculation": ["G₀W₀@r²SCAN quasiparticle energies with their ground state, 2 runs (48 atoms, 2 k-points): 1.9 min (2,750 bands, 100 eV screening cutoff) and 4.7 min (2,944 bands, 105 eV screening cutoff) on 16 vCPUs (Intel Xeon).", "G₀W₀@r²SCAN quasiparticle energies with their ground state, 3 runs (48 atoms): from 4.1 min (5 k-points, 2,750 bands, 100 eV screening cutoff) to 23 min (2 k-points, 10,899 bands, 260 eV screening cutoff) on 60 vCPUs, summing to 32 min.", "r²SCAN single point with band energies (48 atoms, 8 k-points, bands at 2 k-points): 36 s on 4 vCPUs (AMD EPYC).", "r²SCAN+SOC single point with band energies (48 atoms, 8 k-points, with a search for the band edges over many further k-points): 2.2 min on 16 vCPUs (AMD EPYC).", "Together these used 35 vCPU-hours."]}}